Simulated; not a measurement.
{"formula": "Cr3Pt", "space_group": "Pm-3n", "property": "orbital make-up of the electronic states", "method": {"name": "r²SCAN, with Löwdin's projections of the states", "program": "our DFT code", "known_error": "In our tests on 61 crystals, our DFT code and VASP agreed within 0.05 eV on a centre and 1 point on a share nine times in ten, but another choice of orbitals often changes a share by 10 to 60% of itself, and typically moves a centre by 0.1 eV, or by 0.3 for an early metal's d and 0.7 for a metal's p."}, "notes": ["Our DFT code projects the states on free atoms' orbitals, made orthogonal by Löwdin's method, and our own script averages over energy, so counts and shares are approximate.", "A shell's centre is the mean energy of the middle 80% of its filled states, over all its element's atoms, and its marks are the means around their 10% and 90% points. Its count includes its share of the bonds, so a formally empty shell has one too.", "Energies are from the Fermi level, and states are counted down to −12 eV, or −17 for Cr 3d. A shell may have gaps between its marks, so its centre is a mean and needn't be a level. Weight in a distant band can pull a mark far out, and the centre too.", "Densities of states are of both spins, and are converged to about 5%, except beside narrow peaks and in dips. Those at the Fermi level are averaged over about 0.1 eV, so beside a steep edge they take in its tail.", "The rest of the states lies in shells that aren't named, such as most elements' outer s, or in no orbital, as between the atoms. Most metals' empty p shells aren't projected on, so their neighbours' counts and shares take in part of that weight.", "These states are calculated without spin–orbit coupling, which would split Pt 5d.", "The remaining notes are on the crystal's structure and ground state.", "r²SCAN puts the magnetic metals Cr, Fe and Co too low in energy beside many of their compounds, so one that has been made can seem unstable, most of all where that element is among its competing phases.", "r²SCAN can give a metal moments that are too large, or that the real one lacks, and can choose the wrong order.", "r²SCAN's large moments on Cr made several metals' volumes over 5% too large in our tests."], "caution": "The crystal's structure or ground state is in some doubt; see the notes after the results.", "structure": {"cell": {"a": 4.814}, "sites": [["Cr", "6c", 0.25, 0, 0.5], ["Pt", "2a", 0, 0, 0]], "relaxed_in": "r²SCAN", "starting_structure": "a measured one from the Crystallography Open Database"}, "values": {"filled_shells": {"Cr 3d": {"electrons_per_atom": 5.0, "centre_eV": -2.09, "lower_mark_eV": -4.7, "upper_mark_eV": -0.5}, "Pt 5d": {"electrons_per_atom": 8.9, "centre_eV": -4.12, "lower_mark_eV": -5.2, "upper_mark_eV": -1.5}}, "states_at_the_fermi_level_per_eV_per_atom": 0.59, "mean_states_per_eV_per_atom_in_ranges_from_the_fermi_level": {"−1.5 to 0 eV": 1.13, "−0.3 to 0 eV": 0.82, "0 to 0.3 eV": 0.82, "0 to 1.5 eV": 0.57}, "shares_at_the_fermi_level_percent": {"Cr 3d": 77, "Pt 5d": 10, "the rest": 13}, "states_at_the_fermi_level_per_eV_per_atom_of_its_element": {"Cr 3d": 0.61, "Pt 5d": 0.23}}, "ground_state": {"method": "r²SCAN", "program": "our DFT code", "energy_above_hull_meV_per_atom": 93, "magnetic_order": "antiferromagnetic"}, "notes_on_the_results": {"notes": ["Within 1.5 eV of the Fermi level the density of states, per eV and atom and averaged over about 0.1 eV, is highest (1.77) at the lower end of that range. Within 1.5 eV of the Fermi level it is lowest (0.29) at +0.90 eV.", "The remaining notes are on the crystal's structure and ground state.", "Its volume ends 7% larger than in the measured structure from which it began, which is beyond the usual error.", "In its magnetic order, a distortion strains the crystal by up to 0.5% and shifts atoms by up to 0.02 Å, which is averaged out in the structure that is given."]}, "run_times": {"this_property": ["Our DFT code, r²SCAN single point with density of states (8 atoms, 8×8×8 k-mesh, 14×14×14 k-mesh for the density of states, spin-polarised): 75 s on 16 vCPUs (Intel Xeon)."]}}